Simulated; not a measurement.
{"formula": "HfO2", "space_group": "P4_2/nmc", "property": "a dopant's or impurity's charge states, levels and formation energy", "of": {"defect": "Y on Hf's site"}, "series": ["Guests on Hf's site in HfO2 (P4_2/nmc)", "Y on Hf's site in different crystals"], "results": {"r²SCAN": {"method": {"name": "r²SCAN supercell at one k-point, searched from several starting structures in PBEsol, corrected for its size, and set against HSE06's band edges, with the energies of the states that are stable or nearly so from a larger supercell of 144 atoms", "program": "VASP 6.6.1 for the supercells and the alignment of the band edges, and our DFT code for the host's permittivities, gap in HSE06 and competing phases, with our own scripts for the search, the relaxations and the size correction", "known_error": "As it's run here, 23 levels of single acceptors were 0.20 eV from measured ones on average, or 48% of their mean depth, and mostly too deep. It gave no value for 1 more, which may be the harder ones. The tests of the method as it's run here weren't blind: the calculation, and our rules for which values count, were refined after results on those cases had been seen, though nothing was fitted to them. With earlier builds and no larger supercell, a blind test missed our pass mark on 15 acceptors, whose depths were 0.20 eV from measured ones on average (75% of the mean depth), and mostly too large. Formation energies were checked only for 8 interstitial 3d metals in Si, and were 0.43 eV (16%) from measured ones on average, and mostly too low.", "formation_energies": "They are VASP's, all lowered by 0.14 eV, which is our DFT code's difference from it on single points at a charge of −1, each with its own elements. That is because VASP's PAW files here are lighter."}, "values": {"host_band_gap_in_HSE06_eV": 6.37, "stable_charges": [1, -1], "transition_levels": [{"charges": "+1/-1", "rests_on": "a bond between the host's own O atoms, which the guest hardly binds or doesn't bind, in the structure that was found", "above_valence_band_eV": 1.33, "below_conduction_band_eV": 5.03}], "formation_energy_with_fermi_level_at_valence_band_top_eV": {"+1": 0.33, "-1": 2.99}, "formation_energy_with_fermi_level_in_mid_gap_eV": -0.19, "growth_for_these_energies": {"favours_the_defect": "most", "chemical_potentials_from_elements_at_0_K_eV": {"Y": -8.58, "Hf": -9.07}, "in_equilibrium_with": ["O₂ gas at 1000 K and 1 bar", "solid Y₂Hf₄O₁₁ from our own calculations"]}, "further_charges_may_be_stable": true}, "bader_charges": {"method": "Bader's partition of r²SCAN's density in our DFT code, on VASP's structures and spins, in units of e. They are usually much smaller than formal charges.", "by_the_cell's_charge": {"+1": {"guest": 2.27, "atom_that_it_replaces": 2.74, "nearest_neighbours": [{"element": "O", "count": 8, "mean_charge": -1.31, "in_the_perfect_crystal": -1.37}]}, "−1": {"guest": 2.25, "atom_that_it_replaces": 2.74, "nearest_neighbours": [{"element": "O", "count": 8, "mean_charge": -1.39, "in_the_perfect_crystal": -1.37}]}}}, "second_code": {"method": "Our DFT code repeated the stable states in r²SCAN as single points on VASP's structures and spins, with its own PAW files and its own energies of the elements. It then searched each for a lower electronic state, with the spin free and the atoms held. The structures, the band edges, any change in a larger supercell and any hydrogen-like estimate are taken from the first calculation, so those aren't checked.", "levels_above_valence_band": {"(+1/−1)": {"VASP_eV": 1.33, "dft_eV": 1.33, "difference_as_percent_of_the_gap": 0.0}}, "formation_energy_from_the_elements_in_mid_gap": {"VASP_eV": 0.43, "dft_eV": 0.29, "difference_as_percent": -32.3}, "search_by_charge": {"+1": "It found no state more than 0.05 eV lower.", "−1": "It found no state more than 0.05 eV lower."}}}, "HSE06": {"method": {"name": "HSE06 supercell at one k-point, with the atoms relaxed from where r²SCAN left them after a search in PBEsol, and corrected for its size, with r²SCAN's changes of energy in a larger supercell of 144 atoms", "program": "Our DFT code, after the semilocal runs in VASP 6.6.1, with our own scripts for the search, the relaxations and the size correction", "known_error": "As it's run here, 22 levels of single acceptors were 0.12 eV from measured ones on average, or 29% of their mean depth. It gave no value for 2 more, which may be the harder ones. The tests of the method as it's run here weren't blind: the calculation, and our rules for which values count, were refined after results on those cases had been seen, though nothing was fitted to them."}, "values": {"host_band_gap_eV": 6.33, "stable_charges": [1, -1], "transition_levels": [{"charges": "+1/-1", "rests_on": "a bond between the host's own O atoms, which the guest hardly binds or doesn't bind, in the structure that was found", "above_valence_band_eV": 1.47, "below_conduction_band_eV": 4.87}], "further_charges_may_be_stable": true}}, "DD-RSH-CAM": {"method": {"name": "DD-RSH-CAM supercell at one k-point, with the atoms relaxed from where r²SCAN left them after a search in PBEsol, and corrected for its size, with r²SCAN's changes of energy in a larger supercell of 144 atoms", "program": "Our DFT code, after the semilocal runs in VASP 6.6.1, with our own scripts for the search, the relaxations and the size correction", "known_error": "As it's run here, 20 levels of single acceptors were 0.53 eV from measured ones on average, or 122% of their mean depth, and mostly too deep. We count that as a miss. It gave no value for 4 more, which may be the harder ones. The tests of the method as it's run here weren't blind: the calculation, and our rules for which values count, were refined after results on those cases had been seen, though nothing was fitted to them."}, "values": {"host_band_gap_eV": 7.35, "stable_charges": [1, -1], "transition_levels": [{"charges": "+1/-1", "rests_on": "a bond between the host's own O atoms, which the guest hardly binds or doesn't bind, in the structure that was found", "above_valence_band_eV": 2.14, "below_conduction_band_eV": 5.21}], "further_charges_may_be_stable": true}}}, "formation_energy_from_the_elements_in_mid_gap": {"about": "The guest comes from its element at 0 K, and any atom that it replaces returns to its own, so no compound limits their chemical potentials. The Fermi level is in the middle of HSE06's gap, and each method has its own lowest charge there. The elements have r²SCAN's structures and magnetic orders in each method, but for weak moments and moves worth under 0.05 eV, and any change that r²SCAN found in a larger supercell is added in each. Unless it's noted otherwise, the r²SCAN and rev-vdW-DF2 values are VASP's, shifted by our DFT code's difference from it on single points in r²SCAN. The HSE06 value comes from the same code and supercells as its levels, with no dispersion forces. The rev-vdW-DF2 value comes from single points in VASP on r²SCAN's structures and spins, at each charge within 0.5 eV of the lowest in r²SCAN. HSE06's and rev-vdW-DF2's formation energies haven't been checked against measurements. HSE06's value rests on elemental Hf and Y, and a hybrid is poorly suited to a metal with partly filled d bands.", "r²SCAN": {"program": "VASP, shifted towards our DFT code", "charge": -1, "energy_eV": 0.29}, "HSE06": {"program": "our DFT code", "charge": -1, "energy_eV": 0.34, "by_charge_with_fermi_level_at_valence_band_top_eV": {"+1": 0.58, "−1": 3.51}}, "rev-vdW-DF2": {"program": "VASP, shifted towards our DFT code", "charge": -1, "energy_eV": 0.17}, "agreement": {"on_the_sign": "they agree", "spread_eV": 0.17, "spread_as_percent_of_the_mean_size": 64}}, "explaining_quantities": {"about": "These are for the first supercell, and the charges that came out stable, except those whose energy is only an estimate. Each functional relaxes from the last one's structure, and stops once it's predicted to gain under 8 meV more (16 in r²SCAN, after its first step), so distances may be a few hundredths of an Å off its own minimum, or still the last one's. One k-point can split bonds that should be equal, by as much as 6% for a soft centre in a narrow gap, and so a splitting of that size doesn't show a real distortion. A guest's move off its site may be false too. Orbitals are Kohn–Sham ones at the supercell's one k-point, which misses the band edges, and count from that functional's own valence-band top with no correction for the cell's charge, so they aren't transition levels. The nearest atoms needn't all be bonded.", "host_band_edges_on_r²SCAN's_structure_with_the_mean_potentials_aligned": {"r²SCAN": {"valence_band_top_eV": 0.0, "conduction_band_bottom_eV": 5.25}, "HSE06": {"valence_band_top_eV": -0.68, "conduction_band_bottom_eV": 5.68}}, "host_static_permittivity_in_r²SCAN_principal_values": [16.7, 175.3, 175.3], "r²SCAN": {"moments_and_shares": "within VASP's atomic spheres", "nearest_atoms_of_the_replaced_atom_Å": {"O": [2.05, 2.05, 2.05, 2.05, 2.39, 2.39, 2.39, 2.39]}, "by_charge": {"+1": {"nearest_atoms_Å": {"O": [2.24, 2.24, 2.27, 2.39, 2.4, 2.42, 2.53]}, "guest_off_its_site_Å": 0.1, "largest_move_of_a_host_atom_Å": 1.17, "the_cell's_moment_μB": 0, "highest_filled_orbital": {"eV": -0.01, "percent_on_the_guest": 0}, "lowest_empty_orbital": {"eV": 4.2, "percent_on_the_guest": 4}}, "-1": {"no_atom_moved_in_this_functional": true, "nearest_atoms_Å": {"O": [2.22, 2.22, 2.22, 2.22, 2.43, 2.43, 2.43, 2.43]}, "guest_off_its_site_Å": 0.0, "largest_move_of_a_host_atom_Å": 0.17, "the_cell's_moment_μB": 0, "highest_filled_orbital": {"eV": -0.06, "percent_on_the_guest": 0}, "lowest_empty_orbital": {"eV": 5.44, "percent_on_the_guest": 1}}}}, "HSE06": {"moments_and_shares": "Hirshfeld's and Voronoi's, in our DFT code", "nearest_atoms_of_the_replaced_atom_Å": {"O": [2.06, 2.06, 2.06, 2.06, 2.38, 2.38, 2.38, 2.38]}, "by_charge": {"+1": {"nearest_atoms_Å": {"O": [2.24, 2.24, 2.27, 2.38, 2.39, 2.41, 2.5]}, "guest_off_its_site_Å": 0.11, "largest_move_of_a_host_atom_Å": 1.21, "the_cell's_moment_μB": 0, "highest_filled_orbital": {"eV": -0.01, "percent_on_the_guest": 0}, "lowest_empty_orbital": {"eV": 6.03, "percent_on_the_guest": 3}}, "-1": {"nearest_atoms_Å": {"O": [2.22, 2.22, 2.22, 2.23, 2.41, 2.41, 2.41, 2.41]}, "guest_off_its_site_Å": 0.01, "largest_move_of_a_host_atom_Å": 0.17, "the_cell's_moment_μB": 0, "highest_filled_orbital": {"eV": -0.02, "percent_on_the_guest": 0}, "lowest_empty_orbital": {"eV": 6.61, "percent_on_the_guest": 1}}}}, "DD-RSH-CAM": {"moments_and_shares": "Hirshfeld's and Voronoi's, in our DFT code", "nearest_atoms_of_the_replaced_atom_Å": {"O": [2.06, 2.06, 2.06, 2.06, 2.38, 2.38, 2.38, 2.39]}, "by_charge": {"+1": {"nearest_atoms_Å": {"O": [2.23, 2.24, 2.27, 2.38, 2.39, 2.42, 2.51]}, "guest_off_its_site_Å": 0.11, "largest_move_of_a_host_atom_Å": 1.22, "the_cell's_moment_μB": 0, "highest_filled_orbital": {"eV": -0.03, "percent_on_the_guest": 0}, "lowest_empty_orbital": {"eV": 7.2, "percent_on_the_guest": 3}}, "-1": {"nearest_atoms_Å": {"O": [2.22, 2.22, 2.22, 2.23, 2.41, 2.41, 2.41, 2.42]}, "guest_off_its_site_Å": 0.01, "largest_move_of_a_host_atom_Å": 0.17, "the_cell's_moment_μB": 0, "highest_filled_orbital": {"eV": -0.03, "percent_on_the_guest": 0}, "lowest_empty_orbital": {"eV": 7.64, "percent_on_the_guest": 1}}}}}, "structure": {"host": {"relaxed_in": "r²SCAN", "relaxed_by": "our DFT code", "origin_choice": 2, "cell": {"a": 3.576, "c": 5.202}, "sites": [["Hf", "2a", 0.75, 0.25, 0.75], ["O", "4d", 0.25, 0.25, 0.0538]], "starting_structure": "a calculated one from the Materials Project"}, "defect_in_r²SCAN": {"supercell_vectors_Å": [[3.576, 7.153, -5.202], [3.576, 7.153, 5.202], [7.153, -3.576, -5.202]], "the_16_nearest_atoms_from_the_guest_by_charge_Å": {"+1": [["O", -0.11, 1.89, 1.14], ["O", 1.9, 0.05, -1.17], ["O", -0.12, -1.93, 1.15], ["O", -2.02, -0.1, -1.04], ["O", 1.83, -0.07, 1.53], ["O", -0.06, -1.81, -1.57], ["O", -0.04, 1.86, -1.54], ["O", -1.99, 0.05, 1.56], ["O", -2.04, -0.01, -2.51], ["Hf", 1.72, -1.6, -2.59], ["Hf", 1.66, 1.7, 2.61], ["Hf", -0.07, -3.53, -0.07], ["Hf", 3.54, -0.08, 0.06], ["Hf", -0.04, 3.59, 0.0], ["Hf", -1.81, -1.75, 2.63], ["Hf", 1.78, -1.89, 2.57]], "-1": [["O", -1.91, 0.01, -1.13], ["O", 0.0, 1.91, 1.13], ["O", 0.0, -1.91, 1.13], ["O", 1.91, 0.0, -1.13], ["O", 1.84, -0.01, 1.59], ["O", 0.01, 1.84, -1.59], ["O", 0.0, -1.84, -1.59], ["O", -1.84, 0.0, 1.59], ["Hf", 0.02, 3.57, -0.02], ["Hf", -3.57, 0.01, 0.03], ["Hf", -0.01, -3.57, -0.02], ["Hf", 3.57, -0.01, 0.03], ["Hf", 1.79, -1.76, -2.62], ["Hf", -1.79, 1.76, -2.62], ["Hf", 1.76, 1.79, 2.62], ["Hf", -1.76, -1.79, 2.62]]}}}, "notes": {"on all the methods": ["Charges from +1 to −1 were calculated, in a supercell of 60 atoms whose images lie 9.5 Å apart. There, at one mean-value k-point, away from Γ, VASP relaxed 57 defect structures with PBEsol, and then, with r²SCAN, the best at each charge that the defect held. A relaxation stops, often at its first step in the second functional, once it is predicted to gain under 4 meV more in the first or 8 meV in the second (16 after its first step), and that gain is counted. One that runs out of steps may have up to 50 meV left. The size correction (after Kumagai and Oba) uses a static permittivity of 17 to 175 by axis. Of the structures in PBEsol, 28 began from random distortions, at charges of +1, 0 and −1, and 21 of these came to no usable end. Where PBEsol left other forms near the best there, the lowest few were relaxed in r²SCAN too. Next, two in PBEsol began from the best structure of a nearby charge. Last, at +1, ten in PBEsol began with two of the host's O atoms joined, which led to a lower state at a charge of +1. That stage, with its finds carried to nearby charges, lowered the first supercell's own state by 0.64 eV at +1.", "The search didn't go past a charge of +1, at which two O are bonded to each other. Such a state can often take a further hole, so a higher charge may be stable.", "This Y has no valence electron left to give once the defect's charge is −1, so at +1 the further holes are on the host's atoms.", "Only the nearest neighbours are listed, so longer bonds may be left out.", "Every value leaves out spin–orbit coupling, which in r²SCAN hardly changes the host's gap.", "The host was relaxed with its symmetry kept. On a coarser k-mesh that both codes took, VASP's gap with the supercell's PAW files differs from our DFT code's in HSE06 by −0.059 eV (−0.9%), and in DD-RSH-CAM by −0.156 eV (−2.1%). The conduction-band bottom is set by our DFT code's gap, so depths below it from VASP's cells would change by as much against VASP's own.", "DD-RSH-CAM's share of exact exchange comes from the electronic permittivity in r²SCAN, and wasn't made self-consistent. Fitted to the screening in the random-phase approximation on r²SCAN's bands, its inverse range is 1.53 Å⁻¹.", "The search can still miss a lower structure. In 91 settled defects of a random sample, twelve further random starting structures at each charge that they held lowered the least energy at some Fermi level by over 0.1 eV in 11, in r²SCAN's first supercell. The median of those falls was 0.4 eV (17% of the gap), and the largest 1.9 eV. Counting unstable charges too, 27 of 424 states fell by over 0.1 eV. This record's values include no such further random structures.", "To scale any error here, 0.1 eV is 1.6% of this crystal's gap in HSE06. The tests and other runs of ours that the methods' notes cite mostly used earlier builds of the programs."], "on r²SCAN": ["Aligned by the mean electrostatic potential, HSE06's valence-band top lies 0.68 eV below r²SCAN's, and its conduction-band bottom 0.43 eV above r²SCAN's, whose gap is 5.25 eV with the supercell's settings. Unless it is said below, a deep level stays put while those edges move, so its depth changes by that edge's shift.", "With r²SCAN, VASP also relaxed the states that are stable or nearly so in a larger supercell, of 144 atoms whose images lie 12.6 Å apart, and corrected them likewise. That changed their energies by −0.04 eV at +1, −0.06 eV at 0, +0.01 eV at 0 with the hole trapped and +0.05 eV at −1. The results include those changes, while the structures and the relaxation that follows a capture are the first cell's. Any other charge takes the change of the nearest one that was repeated without a trapped carrier. Counting from the valence-band top, the first cell alone gave (+1/−1) at 1.29 eV.", "The level (+1/−1) takes more than one electron at once (negative U), and there the charge 0 lies 0.43 eV higher with its hole self-trapped (and its self-interaction taken out).", "At a charge of −1, it has 8 O at 2.22 to 2.43 Å, where Hf had 8 O at 2.06 to 2.39 Å.", "The following capture's numbers are only for information, and aren't settled, since one of its two states is never stable. At a charge of 0 the defect can capture an electron from the conduction-band bottom, which frees 5.46 eV. The atoms then move, by 3.7 amu^½ Å in mass-weighted distance, and give 1.51 eV to phonons, so the emission peaks at 3.96 eV. Of that relaxation, 0.43 eV is the correction for the cell's size, mostly for the ions' polarisation beyond it. The motion and its forces are only those within the cell. By the forces that set off that motion, the phonons' mean energy is 54 meV, and so the Huang–Rhys factor is 28. That makes the band 0.67 eV wide at half its height in the cold, and 0.76 eV at 300 K. The two states' parabolas cross 2.6 eV up, which is the classical barrier to capture without light. Any error in HSE06's gap passes into these energies. This capture is at the level (0/−1), 0.90 eV above the valence-band top and 5.46 eV below the conduction-band bottom. That isn't among the levels above, since the state at a charge of 0 misses being stable by 0.43 eV where it comes nearest. In that state the hole traps itself. It is shared by two O, which close from 2.59 to 2.24 Å and hold 44% and 31% of its orbital.", "With the Fermi level at the valence-band top, the formation energy is 2.09 eV at a charge of 0. By these runs that charge is never stable.", "O₂ is taken as no richer than at 1000 K and 1 bar, and all else is at 0 K. With the Fermi level less than 3.37 eV below the conduction-band bottom its energy is below zero, so it would form until it had pushed the Fermi level back.", "Where Y has a partly filled d shell, its levels are less sure, since r²SCAN misplaces such a shell. HSE06 often makes so wide a gap too narrow, by a few tenths of an eV or, in the widest, by over 2 eV, so levels may lie further from one edge or both than is given, and one just inside the true gap may be missed. The edges' error also passes into the formation energies of charged states, and of those with a shallow or localised carrier.", "At a charge of +1, some of the holes are in a bond between the host's own O atoms. In r²SCAN the lowest such bond that we found in the perfect crystal, calculated likewise, has its own level (+2/0) 1.29 eV above the valence-band top. The defect's state in r²SCAN lies only 0.07 eV lower than it would with such holes in such bonds far away, so the level (+1/−1) is nearly the host's own.", "The chemical potentials rest on energies at 0 K in r²SCAN, by our DFT code, of the elements, the host and any competing phases, each relaxed within its symmetry and searched for lower magnetic states in small cells. Those phases were picked from lists of known and predicted crystals by earlier calculations and learned potentials' estimates, so one may have been missed. Unmeasured cells that seem to be only the host with a little of the guest weren't counted.", "The potentials depend on a compound of which our lists have no measured structure. If it isn't really so stable, the defect would usually cost less.", "Between the charges +1 and −1 this Y's Bader charge changes by only 0.02 e, so the carriers that make that difference probably lie mostly on the host's atoms."], "on HSE06": ["Our DFT code then relaxed the perfect cell and four of the defect's structures in HSE06, on the same lattice. The perfect cell's atoms moved by up to 0.02 Å, which gained 0.04 eV, and the defect's structures were given the same moves beforehand. The valence-band top and the gap of 6.33 eV are HSE06's by our DFT code for the crystal's own cell, whose atoms were relaxed likewise, but on a k-mesh and with its symmetry kept. That narrowed the gap by 0.03 eV.", "At each structure's end our DFT code searched for a lower electronic state, with the net spin free. The atoms were held in that search, so it can miss a state that is lower only once they have moved. For the states that count it found none more than 0.03 eV lower.", "With r²SCAN, VASP also relaxed the states that are stable or nearly so in a larger supercell, of 144 atoms whose images lie 12.6 Å apart, and corrected them likewise. That changed their energies by −0.04 eV at +1, +0.01 eV at 0 and +0.05 eV at −1. HSE06 wasn't run in that cell, and its energies at those charges are given the same changes. Any other charge takes the change of the nearest one that was repeated without a trapped carrier. Where its own hole is spread and not trapped, that state takes the change of the one without it.", "As the Fermi level rises through the gap, the defect's charge goes from +1 to −1. (+1/−1) lies 1.47 eV above the valence-band top and 4.87 eV below the conduction-band bottom. It takes more than one electron at once (negative U), and there the charge 0 lies 0.81 eV higher.", "Counting from the valence-band top, the study from r²SCAN's energies, in HSE06's gap of 6.37 eV on r²SCAN's structure, has (+1/−1) at 1.33 eV.", "At a charge of −1, it has 8 O at 2.22 to 2.41 Å, where Hf had 8 O at 2.07 to 2.38 Å.", "The defect's own relaxation in HSE06 gained 0.06 eV at +1, 0.03 eV at 0 and 0.01 eV at −1.", "HSE06 often makes so wide a gap too narrow, by a few tenths of an eV or, in the widest, by over 2 eV, so levels may lie further from one edge or both than is given, and one just inside the true gap may be missed.", "At a charge of +1, some of the holes are in a bond between the host's own O atoms. In HSE06 the lowest such bond that we found in the perfect crystal, calculated likewise, has its own level (+2/0) 1.45 eV above the valence-band top. The defect's state in HSE06 lies about as low as it would with such holes in such bonds far away, so the level (+1/−1) is nearly the host's own."], "on DD-RSH-CAM": ["Our DFT code then relaxed the perfect cell and four of the defect's structures in DD-RSH-CAM, on the same lattice. The perfect cell's atoms moved by up to 0.02 Å, which gained 0.02 eV, and the defect's structures were given the same moves beforehand. The valence-band top and the gap of 7.35 eV are DD-RSH-CAM's by our DFT code for the crystal's own cell, whose atoms were relaxed likewise, but on a k-mesh and with its symmetry kept. That narrowed the gap by 0.01 eV. DD-RSH-CAM's share of exact exchange falls from 100% at short range to 21% at long range, which is the inverse of the crystal's electronic permittivity, and is half way between at 0.3 Å. Where a band edge is made of d levels whose shell isn't full, DD-RSH-CAM's gap can be far too wide: by 1 to 3 eV in the monoxides from MnO to NiO (Liu et al., 2020, J. Phys.: Condens. Matter 32, 015502). In our tests it is 0.7 eV too wide in TiO₂, whose shell is empty, and in LiCoO₂, whose cobalt has no moment, it is 6.5 eV where HSE06 gives 4.2.", "At each structure's end our DFT code searched for a lower electronic state, with the net spin free. The atoms were held in that search, so it can miss a state that is lower only once they have moved. For the states that count it found none more than 0.03 eV lower.", "With r²SCAN, VASP also relaxed the states that are stable or nearly so in a larger supercell, of 144 atoms whose images lie 12.6 Å apart, and corrected them likewise. That changed their energies by −0.04 eV at +1, +0.01 eV at 0 and +0.05 eV at −1. DD-RSH-CAM wasn't run in that cell, and its energies at those charges are given the same changes. Any other charge takes the change of the nearest one that was repeated without a trapped carrier. Where its own hole is spread and not trapped, that state takes the change of the one without it.", "As the Fermi level rises through the gap, the defect's charge goes from +1 to −1. (+1/−1) lies 2.14 eV above the valence-band top and 5.21 eV below the conduction-band bottom. It takes more than one electron at once (negative U), and there the charge 0 lies 0.76 eV higher.", "Counting from the valence-band top, the study from r²SCAN's energies, in HSE06's gap of 6.4 eV, has (+1/−1) at 1.33 eV. That puts (+1/−1) 5.03 eV below HSE06's conduction-band bottom.", "At a charge of −1, it has 8 O at 2.22 to 2.42 Å, where Hf had 8 O at 2.07 to 2.38 Å.", "The defect's own relaxation in DD-RSH-CAM gained 0.08 eV at +1, 0.04 eV at 0 and 0.01 eV at −1.", "At a charge of +1, some of the holes are in a bond between the host's own O atoms. In DD-RSH-CAM the lowest such bond that we found in the perfect crystal, calculated likewise, has its own level (+2/0) 2.11 eV above the valence-band top. The defect's state in DD-RSH-CAM lies about as low as it would with such holes in such bonds far away, so the level (+1/−1) is nearly the host's own."]}, "run_times": ["HSE06 single point, with a search for lower states, in our DFT code (60 atoms): 15 s on one H200.", "HSE06 relaxation, with a search for lower states, in our DFT code (60 atoms): 15 s on one H200.", "HSE06 band edges of the host in our DFT code (6 atoms): 10 s on 16 vCPUs (AMD EPYC).", "HSE06 relaxation of the host's own cell in our DFT code (6 atoms): 26 s on 8 vCPUs (Intel Xeon).", "HSE06 band edges of the host in our DFT code (6 atoms): 33 s on 8 vCPUs (Intel Xeon).", "HSE06 relaxation, with a search for lower states, in our DFT code, 4 runs (60 atoms): 635 to 1,297 s each on 8 vCPUs (AMD EPYC, Intel Xeon).", "DD-RSH-CAM single point, with a search for lower states, in our DFT code (60 atoms): 37 s on one H200.", "DD-RSH-CAM relaxation, with a search for lower states, in our DFT code (60 atoms): 14 s on one H200.", "DD-RSH-CAM band edges of the host in our DFT code (6 atoms): 11 s on 16 vCPUs (AMD EPYC).", "DD-RSH-CAM relaxation of the host's own cell in our DFT code (6 atoms): 35 s on 8 vCPUs (AMD EPYC).", "DD-RSH-CAM band edges of the host in our DFT code (6 atoms): 24 s on 8 vCPUs (AMD EPYC).", "DD-RSH-CAM relaxation, with a search for lower states, in our DFT code, 4 runs (60 atoms): 1,059 to 3,786 s each on 8 vCPUs (Intel Xeon).", "HSE06 single point of a reference in our DFT code, 2 runs (2 atoms): 32 to 61 s each on 8 vCPUs (AMD EPYC).", "r²SCAN single point, with a search for lower states, in our DFT code, 3 runs (60 atoms): 33 to 65 s each on 8 vCPUs (AMD EPYC, Intel Xeon).", "r²SCAN single point of a reference in our DFT code, 2 runs (2 atoms): 7 to 11 s each on 8 vCPUs (AMD EPYC, Intel Xeon)."]}